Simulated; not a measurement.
{"formula": "SrZn5", "space_group": "Cmcm", "property": "relaxed structure and formation energy", "method": {"name": "r²SCAN", "program": "dft", "known_error": "On alloys and other crystals with few anions or none in our tests, it missed measured formation enthalpies by 0.05 eV per atom and volumes by 1.5% on average. Its competing phases and elements may have used any of our builds. Put on one zero, their energies agreed within 0.13 meV per atom in nine of ten, but about one magnetic run in fifty ended in another state."}, "notes": ["A learned potential took the relaxation's first steps, and DFT finished it. No distortion of lower symmetry was looked for, except any that an order of spins or orbitals brings, so the crystal may be unstable against one.", "The hull is built from a list of measured and predicted phases of these elements, in the same method. Most of those were relaxed by a learned potential and then loosely by DFT, which in a few left the potential's cell as it was.", "The states at the Fermi level are averaged over about 0.1 eV.", "A label such as Zn1 counts that element's sites, in the structure's order.", "The formation energy is relative to fcc Sr (ferromagnetic in r²SCAN, unlike the real metal; the moments lower that metal by about 8 meV per Sr atom) and hcp Zn."], "structure": {"cell": {"a": 10.337, "b": 8.344, "c": 5.203}, "sites": [["Sr", "4c", 0, 0.1761, 0.25], ["Zn", "4c", 0, 0.5751, 0.25], ["Zn", "8e", 0.2893, 0, 0], ["Zn", "8g", 0.1881, 0.7724, 0.25]], "relaxed_in": "r²SCAN", "before_relaxation": {"source": "a calculated one from the Alexandria database", "space_group": "Cmcm", "cell": {"a": 10.468, "b": 8.527, "c": 5.237}, "sites": [["Sr", "4c", 0, 0.1783, 0.25], ["Zn", "4c", 0, 0.5735, 0.25], ["Zn", "8e", 0.2857, 0, 0], ["Zn", "8g", 0.1852, 0.7725, 0.25]]}}, "values": {"formation_energy_eV_per_atom": -0.26, "energy_above_hull_meV_per_atom": 0, "cohesive_energy_eV_per_atom": 1.79, "band_gap_eV": 0.0, "states_at_fermi_level_per_eV_per_atom": 0.36, "unenhanced_sommerfeld_coefficient_mJ_per_K2_per_mol_of_atoms": 0.85, "density_g_per_cm3": 6.14, "volume_Å3_per_atom": 18.7, "magnetic_order": "none", "dimensions_of_bonding": 3, "is_polar": false, "nearest_neighbours_Å": {"Zn–Zn": 2.53, "Sr–Zn": 3.28}, "neighbours": {"Sr": "19 Zn at 3.28 to 3.89 Å and 2 Sr at 3.92 Å", "Zn1": "8 Zn (2 at 2.55, 4 at 2.61 and 2 at 2.89 Å) and 3 Sr at 3.33 Å", "Zn2": "8 Zn at 2.53 to 2.63 Å and 2 Sr at 3.58 Å", "Zn3": "7 Zn at 2.53 to 2.92 Å and 4 Sr (2 at 3.28, 1 at 3.32 and 1 at 3.89 Å)"}, "lowest_mixture_of_other_formulas": [{"formula": "SrZn4", "space_group": "I4/mmm", "share_of_atoms": 0.738, "formation_energy_eV_per_atom": -0.239, "structure_is_from": "OQMD"}, {"formula": "Sr4Zn51", "space_group": "R-3", "share_of_atoms": 0.262, "formation_energy_eV_per_atom": -0.219, "structure_is_from": "the Materials Project"}], "energy_above_that_mixture_meV_per_atom": -27}, "measured": ["Measured on SrZn5 (Pnma): volume 19.59 Å³/atom (diffraction)."], "notes_on_the_results": {"notes": ["Another structure of this formula, a measured one (COD 2310336) in space group Pnma, lies 1 meV per atom above the crystal, which counts as a tie, and has nearly the same volume.", "The relaxed crystal is itself among the listed phases, one built by analogy with a form of BaZn₅.", "No lower state came from starting with parallel spins."]}, "run_times": {"relaxation_and_ground_state": ["The learned potential PET-MAD, first guess at the structure, which DFT may not use (12 atoms): 7 s on 4 vCPUs (AMD EPYC).", "r²SCAN single point, 5 runs (12 atoms): from 14 s (48 k-points, spin-polarised) to 28 s (180 k-points, spin-polarised, light settings) on 4 vCPUs (Intel Xeon), summing to 1.8 min.", "r²SCAN relaxation, 2 runs (12 atoms, 4 steps): 10 s (180 k-points) and 20 s (384 k-points) on 16 vCPUs (Intel Xeon).", "r²SCAN single point with band energies (12 atoms, 200 k-points, bands at 180 k-points): 17 s on 16 vCPUs (Intel Xeon).", "Together these used 20 vCPU-minutes."]}}